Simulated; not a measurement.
{"formula": "BaMnSe2", "space_group": "P2_1/c", "property": "refractive index and optical absorption", "method": {"name": "r²SCAN+rVV10 by independent particles, moved to HSE06's gap, without excitons, local fields, phonons or spin–orbit coupling", "program": "dft", "known_error": "We have no test on magnets, and in our tests on 54 other crystals with direct gaps over 1.2 eV, it missed the refractive index measured below the gap by 3% on average."}, "notes": ["In a magnet one shift for all transitions is crude, and those within an ion's own shell, which colour many such crystals, are missing.", "The onsets share the error of HSE06's gap. In our tests on eight chalcogenides of divalent manganese, HSE06 missed the measured gap by 0.3 eV on average, and was about 1 eV too narrow in the one oxide.", "The remaining notes are on the crystal's structure and ground state.", "Without a U, the gap in r²SCAN+rVV10 of a compound with moments on an open d shell can be several times too narrow.", "r²SCAN+rVV10 can choose the wrong magnetic order, or give one to a crystal that really has none."], "structure": {"cell": {"a": 7.97, "b": 7.75, "c": 8.076, "beta": 97.3}, "sites": [["Ba", "4e", 0.1549, 0.0706, 0.2726], ["Mn", "4e", 0.4005, 0.6775, 0.1094], ["Se", "4e", 0.1064, 0.7423, 0.513], ["Se", "4e", 0.4405, 0.1528, 0.653]], "relaxed_in": "r²SCAN+rVV10", "starting_structure": "a calculated one from the Alexandria database"}, "values": {"refractive_index_at_long_wavelengths": 2.25, "electronic_permittivity": 5.07, "refractive_index_at_589_nm": 2.38, "refractive_index_at_589_nm_by_polarisation": {"at 27° from a": 2.33, "along b": 2.38, "at 35° from c": 2.43}, "birefringence_at_long_wavelengths": 0.074, "birefringence_at_589_nm": 0.091, "abbe_number": 12, "onset_of_direct_absorption_at_1_per_μm_eV": 3.37, "onset_above_band_gap_eV": 0.01, "onset_of_direct_absorption_at_10_per_μm_eV": 3.6, "direct_absorption_at_589_nm_per_μm": 0, "efficiency_of_an_ideal_solar_cell_0.5_μm_thick_by_direct_absorption_percent": 1.8}, "ground_state": {"method": "r²SCAN+rVV10", "program": "dft", "energy_above_hull_meV_per_atom": 88, "magnetic_order": "antiferromagnetic"}, "notes_on_the_results": {"notes": ["Every transition is moved up by 0.84 eV, which makes the least direct gap 3.37 eV, as in HSE06. That is also its band gap.", "The transition across r²SCAN+rVV10's least direct gap is weak: its Kane energy 2|p|²/m is 0.06 eV, as a mean over polarisations. The first transition at that point whose mean Kane energy is 1 eV or more lies 1.45 eV higher.", "The polarisations' onsets lie close together: their spread, from where one reaches 1 per μm to where all do, is 0.05 eV.", "Up to 10 eV, the mean ε₂, smoothed by 0.1 eV, has a peak of 7.0 at 7.0 eV."]}, "run_times": {"this_property": ["HSE06 single point with band energies (32 atoms, 4 k-points, bands at 10 k-points, spin-polarised): 2.8 min on 32 vCPUs (Intel Xeon).", "r²SCAN+rVV10 single point with independent-particle optics (32 atoms, 40 k-points, 20-point k-mesh for the optics, 480 bands, k·p interpolation between the k-points, spin-polarised): 5.9 min on 16 vCPUs (Intel Xeon).", "r²SCAN+rVV10 single point with independent-particle optics (32 atoms, 40 k-points, 1 k-point for the optics, 151 empty bands, spin-polarised): 5.2 min on 16 vCPUs (Intel Xeon).", "Together these used 4.4 vCPU-hours."]}}